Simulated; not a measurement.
{"formula": "C12H10Eu2O16", "space_group": "P-1", "property": "electric field gradients and quadrupole couplings", "method": {"name": "r²SCAN+rVV10", "program": "dft", "known_error": "In our tests on 74 crystals, none a known magnet or with a U, 83 quadrupole couplings lay typically 10% from the measured ones, but small ones can be far off, and in four salts with nearly degenerate d orbitals Fe's Mössbauer splittings were mostly 1.6 to 3 times too large."}, "notes": ["The gradients are for atoms at rest. Vzz is the tensor's principal value of largest size. A coupling is the size of eQVzz/h, for the isotope's tabulated quadrupole moment Q (Stone, IAEA, INDC(NDS)-0833, 2021). A site's number counts its element's sites in the structure's order.", "Spin–orbit coupling is left out, which can move the gradients at and beside Eu. In our tests it moved some heavy elements' by next to nothing, and Bi's in Bi₂Se₃ by over half.", "The gradients are those of the magnetic state, whose order, uneven filling of the orbitals or slight distortion can give a site a gradient or an asymmetry that the structure's symmetry forbids. Where it makes a site's atoms differ, the largest is given. An NQR line leaves out the hyperfine field of that order, which would split it.", "Our tests had no ²H. Where water or a CH₃, NH₃ or NH₄ group turns, a measured coupling is an average, and can be far smaller.", "The remaining notes are on the crystal's structure and ground state.", "r²SCAN puts Eu's filled 4f levels too high, which narrows the gap of a compound of divalent Eu or closes it, and its volume can be 5% too small. It also binds trivalent Eu too weakly, by about 0.6 eV for each Eu atom beyond its usual error, in our test against measurement.", "Beside the open 4f shell of trivalent Ce, Eu or Yb, the gap in r²SCAN+rVV10 usually opens at the 4f levels, and was 4 to 8 times too narrow in our tests on five oxides.", "r²SCAN+rVV10 can choose the wrong magnetic order, or give one to a crystal that really has none."], "caution": "Some of these results are doubtful; see the notes after them.", "structure": {"cell": {"a": 5.974, "b": 8.687, "c": 8.996, "alpha": 110.21, "beta": 111.67, "gamma": 90.86}, "sites": [["Eu", "2i", 0.2034, 0.1428, 0.3124], ["H", "2i", 0.0185, 0.163, 0.6027], ["H", "2i", 0.1602, 0.7692, 0.5316], ["H", "2i", 0.2936, 0.8627, 0.9712], ["H", "2i", 0.2504, 0.5075, 0.1679], ["H", "2i", 0.3084, 0.7673, 0.7895], ["C", "2i", 0.1897, 0.2041, 0.9337], ["C", "2i", 0.3572, 0.3547, 0.9693], ["C", "2i", 0.363, 0.5045, 0.0962], ["C", "2i", 0.3838, 0.5324, 0.5081], ["C", "2i", 0.4965, 0.3495, 0.8724], ["C", "2i", 0.4817, 0.8105, 0.2545], ["O", "2i", 0.0158, 0.8229, 0.5069], ["O", "2i", 0.0494, 0.1223, 0.778], ["O", "2i", 0.1903, 0.1675, 0.0566], ["O", "2i", 0.2029, 0.819, 0.8456], ["O", "2i", 0.187, 0.4362, 0.4211], ["O", "2i", 0.4199, 0.9261, 0.1995], ["O", "2i", 0.417, 0.6822, 0.6099], ["O", "2i", 0.4883, 0.1826, 0.5981]], "relaxed_in": "r²SCAN+rVV10", "starting_structure": "a measured one from the Crystallography Open Database"}, "values": {"sites": {"Eu": {"Vzz_1e21_V_per_m2": null}, "H1": {"Vzz_1e21_V_per_m2": 3.31, "asymmetry": 0.13, "isotope": "2H", "quadrupole_coupling_size_MHz": 0.229, "highest_NQR_line_MHz": 0.179}, "H2": {"Vzz_1e21_V_per_m2": 3.56, "asymmetry": 0.15, "isotope": "2H", "quadrupole_coupling_size_MHz": 0.246, "highest_NQR_line_MHz": 0.193}, "H3": {"Vzz_1e21_V_per_m2": 3.41, "asymmetry": 0.15, "isotope": "2H", "quadrupole_coupling_size_MHz": 0.236, "highest_NQR_line_MHz": 0.186}, "H4": {"Vzz_1e21_V_per_m2": 2.79, "asymmetry": 0.06, "isotope": "2H", "quadrupole_coupling_size_MHz": 0.193, "highest_NQR_line_MHz": 0.148}, "H5": {"Vzz_1e21_V_per_m2": 3.91, "asymmetry": 0.13, "isotope": "2H", "quadrupole_coupling_size_MHz": 0.27, "highest_NQR_line_MHz": 0.211}, "C1": {"Vzz_1e21_V_per_m2": 3.62, "asymmetry": 0.35}, "C2": {"Vzz_1e21_V_per_m2": 2.4, "asymmetry": 0.35}, "C3": {"Vzz_1e21_V_per_m2": 2.94, "asymmetry": 0.09}, "C4": {"Vzz_1e21_V_per_m2": 3.72, "asymmetry": 0.32}, "C5": {"Vzz_1e21_V_per_m2": 2.51, "asymmetry": 0.32}, "C6": {"Vzz_1e21_V_per_m2": 3.75, "asymmetry": 0.29}, "O1": {"Vzz_1e21_V_per_m2": -14.0, "asymmetry": 0.68, "Vzz_axis": "at 89° to the line to its nearest atom, an H", "isotope": "17O", "quadrupole_coupling_size_MHz": 8.67, "highest_NQR_line_MHz": 2.42}, "O2": {"Vzz_1e21_V_per_m2": -10.5, "asymmetry": 0.86, "Vzz_axis": "at 88° to its shortest bond (to C)", "isotope": "17O", "quadrupole_coupling_size_MHz": 6.53, "highest_NQR_line_MHz": 1.77}, "O3": {"Vzz_1e21_V_per_m2": -13.0, "asymmetry": 0.6, "Vzz_axis": "at 90° to its shortest bond (to C)", "isotope": "17O", "quadrupole_coupling_size_MHz": 8.04, "highest_NQR_line_MHz": 2.27}, "O4": {"Vzz_1e21_V_per_m2": -14.8, "asymmetry": 0.71, "Vzz_axis": "at 89° to the line to its nearest atom, an H", "isotope": "17O", "quadrupole_coupling_size_MHz": 9.19, "highest_NQR_line_MHz": 2.55}, "O5": {"Vzz_1e21_V_per_m2": -13.5, "asymmetry": 0.24, "Vzz_axis": "at 85° to its shortest bond (to C)", "isotope": "17O", "quadrupole_coupling_size_MHz": 8.39, "highest_NQR_line_MHz": 2.49}, "O6": {"Vzz_1e21_V_per_m2": -11.1, "asymmetry": 0.8, "Vzz_axis": "at 88° to its shortest bond (to C)", "isotope": "17O", "quadrupole_coupling_size_MHz": 6.85, "highest_NQR_line_MHz": 1.87}, "O7": {"Vzz_1e21_V_per_m2": -10.2, "asymmetry": 0.88, "Vzz_axis": "at 89° to its shortest bond (to C)", "isotope": "17O", "quadrupole_coupling_size_MHz": 6.32, "highest_NQR_line_MHz": 1.7}, "O8": {"Vzz_1e21_V_per_m2": -13.4, "asymmetry": 0.53, "Vzz_axis": "at 90° to its shortest bond (to C)", "isotope": "17O", "quadrupole_coupling_size_MHz": 8.31, "highest_NQR_line_MHz": 2.38}}}, "ground_state": {"method": "r²SCAN+rVV10", "program": "dft", "energy_above_hull_meV_per_atom": 90, "magnetic_order": "ferromagnetic", "kind_of_order_is_decided_in_this_method": false}, "notes_on_the_results": {"notes": ["In 10²¹ V/m², Vzz comes out as −6.38 (asymmetry 0.15) at Eu. That isn't given as a value, since the f shell isn't half full, and this calculation can't be relied on for which of its orbitals are filled.", "By Löwdin's projections, O1's p orbital along the axis of Vzz holds 1.93 electrons, and the two across it 1.56 each on average; O4's p orbital along the axis of Vzz holds 1.94 electrons, and the two across it 1.56 each on average; O5's p orbital along the axis of Vzz holds 1.80 electrons, and the two across it 1.48 each on average. These counts move charge from anions to cations, so they compare only between sites with like neighbours, and to about 0.03 electron. In our tests such counts followed large changes of a gradient, but not always those of about 10%.", "Where the asymmetry is near 1, Vzz's sign and axis say little.", "The remaining notes are on the crystal's structure and ground state.", "Its Eu has a moment of about 6 μB, which marks it as trivalent, or nearly so. The real trivalent ion has no moment in its ground state, since its orbital moment, which is left out here, cancels its spin. r²SCAN+rVV10 also puts its one empty majority-spin 4f level at or just above the Fermi level, which closes any real gap or makes it far too narrow.", "The magnetic order is undecided, since the lowest states are too close to rank with confidence.", "The gap depends on the order: in r²SCAN+rVV10 and on the same k-points, another state, with opposed spins and no net moment, has a gap that is 0.06 eV wider."]}, "run_times": {"this_property": ["r²SCAN+rVV10 single point with electric field gradients (40 atoms, 120 k-points, spin-polarised): 2.6 min on 16 vCPUs (AMD EPYC).", "r²SCAN+rVV10 single point (40 atoms, 120 k-points, spin-polarised): 3.3 min on 16 vCPUs (AMD EPYC).", "Together these used 95 vCPU-minutes."]}}